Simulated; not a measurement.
{"formula": "Ag2Cl3", "space_group": "C2/c", "property": "relaxed structure and formation energy", "method": {"name": "r²SCAN+rVV10", "program": "dft"}, "notes": ["A learned potential took the relaxation's first steps, and DFT finished it. No distortion of lower symmetry was looked for, except any that an order of spins or orbitals brings, so the crystal may be unstable against one.", "The hull is built from a list of measured and predicted phases of these elements, in the same method. Most of those were relaxed by a learned potential and then loosely by DFT, which in a few left the potential's cell as it was.", "In our tests the cohesive energies of 22 transition metals missed by 0.4 eV per atom on average, and a compound carries its elements' errors in proportion.", "The states at the Fermi level are averaged over about 0.1 eV.", "A label such as Ag1 counts that element's sites, in the structure's order.", "The formation energy is relative to fcc Ag and Cl₂ molecules."], "caution": "Some of these results are doubtful; see the notes after them.", "structure": {"cell": {"a": 6.735, "b": 10.751, "c": 6.868, "beta": 115.96}, "sites": [["Ag", "4e", 0, 0.2452, 0.25], ["Ag", "4e", 0, 0.5878, 0.25], ["Cl", "4c", 0.25, 0.25, 0], ["Cl", "8f", 0.2487, 0.4197, 0.4951]], "relaxed_in": "r²SCAN+rVV10", "before_relaxation": {"source": "a calculated one from the Open Quantum Materials Database", "space_group": "C2/c", "cell": {"a": 7.177, "b": 10.803, "c": 7.208, "beta": 118.93}, "sites": [["Ag", "4e", 0, 0.2425, 0.25], ["Ag", "4e", 0, 0.59, 0.25], ["Cl", "4c", 0.25, 0.25, 0], ["Cl", "8f", 0.2371, 0.4168, 0.4959]]}}, "values": {"formation_energy_eV_per_atom": -0.633, "energy_above_hull_meV_per_atom": 6, "cohesive_energy_eV_per_atom": 2.69, "band_gap_eV": 0.0, "states_at_fermi_level_per_eV_per_atom": 0.58, "unenhanced_sommerfeld_coefficient_mJ_per_K2_per_mol_of_atoms": 1.37, "density_g_per_cm3": 4.78, "volume_Å3_per_atom": 22.36, "magnetic_order": "none", "dimensions_of_bonding": 3, "is_polar": false, "nearest_neighbours_Å": {"Ag–Cl": 2.51}, "neighbours": {"Ag1": "6 Cl (2 at 2.54, 2 at 2.59 and 2 at 2.88 Å) [AgCl₆ octahedron, uneven bonds]", "Ag2": "6 Cl (2 at 2.51, 2 at 2.54 and 2 at 2.91 Å) [AgCl₆ octahedron, uneven bonds]", "Cl1": "4 Ag (2 at 2.51 and 2 at 2.88 Å, the nearest two 180° apart)", "Cl2": "4 Ag (2 at 2.54, 1 at 2.59 and 1 at 2.91 Å)"}, "shortest_distances_of_other_pairs_Å": {"Ag–Ag": 3.61}, "lowest_mixture_of_other_formulas": [{"formula": "Ag3Cl5", "space_group": "C2/m", "share_of_atoms": 0.533, "formation_energy_eV_per_atom": -0.621, "structure_is_by_analogy": true}, {"formula": "Ag3Cl4", "space_group": "P-1", "share_of_atoms": 0.467, "formation_energy_eV_per_atom": -0.66, "structure_is_by_analogy": true}], "energy_above_that_mixture_meV_per_atom": 6}, "notes_on_the_results": {"notes": ["Through its 6 Cl, each Ag shares edges with 7 Ag, and corners with 4 Ag (Ag–Cl–Ag 178 to 180°).", "An estimate puts this formula's other structure higher. It rests on a stored DFT result in the DFT code's r²SCAN, shifted by a fit to the scale of the DFT code's r²SCAN+rVV10. Only the shift depends on a structure that a learned potential relaxed. The nearest is in space group R-3c, and is estimated to lie about 15 meV per atom higher.", "The relaxed crystal is itself among the listed phases, one from OQMD.", "Weak moments appear on a coarse mesh of k-points, but not on the finest.", "By the formula's charges, there are holes on its Ag or its anions, which r²SCAN+rVV10 may spread too far. So the real crystal may have moments or a gap, as most other salts with such holes do in our calculations."], "on_the_method": {"known_error": "On compounds with a large volume per atom in our tests, it missed measured formation enthalpies by 0.06 eV per atom and volumes by 1.7% on average. Its competing phases and elements may have used any of our builds. Put on one zero, their energies agreed within 0.13 meV per atom in nine of ten, but about one magnetic run in fifty ended in another state."}}, "run_times": {"relaxation_and_ground_state": ["The learned potential PET-MAD, first guess at the structure, which DFT may not use (10 atoms): 13 s on 4 vCPUs (AMD EPYC).", "r²SCAN+rVV10 single point, 2 runs (10 atoms): 11 s (84 k-points, light settings) and 18 s (42 k-points, spin-polarised) on 4 vCPUs (Intel Xeon).", "r²SCAN+rVV10 single point, 21 runs (spin-polarised): from 6 s (10 atoms, 128 k-points, light settings) to 58 s (10 atoms, 448 k-points) on 16 vCPUs, summing to 6.2 min.", "r²SCAN+rVV10 relaxation, 2 runs (10 atoms): 18 s (180 k-points, spin-polarised, 6 steps) and 30 s (448 k-points, 5 steps) on 16 vCPUs.", "r²SCAN+rVV10 single point with band energies (10 atoms, 6×6×6 k-mesh, bands at 302 k-points): 28 s on 16 vCPUs (Intel Xeon).", "Together these used 2.0 vCPU-hours."]}}